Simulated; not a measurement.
{"formula": "CrSbBr6", "space_group": "C2", "property": "refractive index and optical absorption", "method": {"name": "r²SCAN+U+rVV10 by independent particles, moved to HSE06's gap, without excitons, local fields, phonons or spin–orbit coupling", "program": "dft", "known_error": "We have no test on magnets, and in our tests on 54 other crystals with direct gaps over 1.2 eV, it missed the refractive index measured below the gap by 3% on average."}, "notes": ["In a magnet one shift for all transitions is crude, and those within an ion's own shell, which colour many such crystals, are missing. Local fields would lower the index and the absorption most for light polarised perpendicular to its layers. In our tests on four layered semiconductors, that index less the one within the layers was 0.2 to 0.6 too high, so a large birefringence may be half the real one, and a small one many times too small or of the wrong sign. If p, d or f levels of Sb form a band edge, spin–orbit coupling mixes them, which can brighten a weak or forbidden transition, though not one that parity forbids, and can shrink the spread between polarisations.", "The onsets share the error of HSE06's gap. In our tests on 44 magnetic insulators of 3d metals, HSE06 missed the measured gap, mostly an edge of absorption, by 0.7 eV on average, and was usually too wide.", "The remaining notes are on the crystal's structure and ground state.", "In our tests on five chlorides and bromides, the gap in r²SCAN with a U was up to 1.5 eV too narrow.", "r²SCAN+U+rVV10 can choose the wrong magnetic order, or give one to a crystal that really has none."], "structure": {"cell": {"a": 6.717, "b": 11.675, "c": 6.579, "beta": 109.64}, "sites": [["Cr", "2a", 0, 0, 0], ["Sb", "2a", 0, 0.3327, 0], ["Br", "4c", 0.2265, 1.0016, 0.7625], ["Br", "4c", 0.2311, 0.1497, 0.2466], ["Br", "4c", 0.2286, 0.8483, 0.2436]], "relaxed_in": "r²SCAN+U+rVV10 (U = 1 eV on Cr)", "starting_structure": "a calculated one from the Open Quantum Materials Database"}, "values": {"refractive_index_at_long_wavelengths": 2.27, "electronic_permittivity": 5.15, "refractive_index_at_589_nm": 2.43, "refractive_index_at_589_nm_by_polarisation": {"nearly perpendicular to the ab plane": 2.36, "at 30° from b": 2.47, "at 31° from a": 2.47}, "birefringence_at_long_wavelengths": 0.102, "birefringence_at_589_nm": 0.117, "abbe_number": null, "onset_of_direct_absorption_at_1_per_μm_eV": 2.38, "onset_above_band_gap_eV": 0.13, "onset_of_direct_absorption_at_10_per_μm_eV": 3.34, "direct_absorption_at_589_nm_per_μm": 0, "efficiency_of_an_ideal_solar_cell_0.5_μm_thick_by_direct_absorption_percent": 8.3}, "ground_state": {"method": "r²SCAN+U+rVV10", "program": "dft", "energy_above_hull_meV_per_atom": 27, "magnetic_order": "antiferromagnetic"}, "notes_on_the_results": {"notes": ["Every transition is moved up by 0.75 eV, which makes the least direct gap 2.33 eV, as in HSE06. The band gap in HSE06 is 2.25 eV, and without phonons nothing is absorbed between the two.", "The transition across r²SCAN+U+rVV10's least direct gap is weak: its Kane energy 2|p|²/m is 0.03 eV, as a mean over polarisations. The first transition at that point whose mean Kane energy is 1 eV or more lies 1.54 eV higher.", "Some polarisation reaches 1 per μm at 2.34 eV, and at 2.44 eV all of them do, a spread of 0.10 eV. The first polarisation lies at 9° from c and the last at 29° from a, 88° apart.", "Up to 9 eV, the mean ε₂, smoothed by 0.1 eV, has peaks of 0.31 at 2.5 eV, 7.1 at 4.1 eV, 7.2 at 5.0 eV and 7.2 at 5.7 eV.", "The mean index rises by 0.0924 from 656 to 486 nm, for an Abbe number of 15.5, which doesn't count, since the crystal absorbs at or near those wavelengths.", "Sunlight (AM1.5G) offers 9.8 mA/cm² above the band gap of 2.25 eV, of which a film 500 nm thick on a mirror, with no reflection at its front, absorbs 4.7 by direct transitions. With only the radiative loss of a perfect absorber with that gap, a film's efficiency would be 8.3%."]}, "run_times": {"this_property": ["HSE06 single point with band energies (16 atoms, 18 k-points, bands at 8 k-points, spin-polarised): 88 s on 16 vCPUs (Intel Xeon).", "r²SCAN+U+rVV10 single point with independent-particle optics (16 atoms, 96 k-points, 166 bands, k·p interpolation between the k-points, spin-polarised): 1.7 min on 16 vCPUs (AMD EPYC).", "r²SCAN+U+rVV10 single point with independent-particle optics (16 atoms, 96 k-points, 1 k-point for the optics, 41 empty bands, spin-polarised): 65 s on 16 vCPUs (AMD EPYC).", "Together these used 68 vCPU-minutes."]}}